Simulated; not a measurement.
{"material": "amorphous SiO₂/largely crystalline HfO₂ with an oxide layer of 75% Sr and 25% Pr", "family": "dipole layers between amorphous silica and largely crystalline hafnia", "design": {"dopant": "Sr", "codopant": "Pr", "share": 25}, "added_cations_1e14_per_cm2": {"Pr": 1.81, "Sr": 5.44}, "method": "Learned potentials made this structure. NEP89 quenched the two films, and PET-MAD relaxed them, and then, with every mass set to 25 u, melted the middle of the stack at 5000 K, held it at 3200 K for 4.5 ps, cooled it to 1400 K in 9 ps and then to 100 K, and relaxed it. r²SCAN in our DFT code at 500 eV (PAW, Γ point, dipole correction) then relaxed it for up to 12 steps, towards 0.12 eV/Å. Atoms tagged 0 stayed where the potentials put them, and those tagged 2 moved as one body. The undoped stacks' and crystalline oxides' values were calculated beforehand in our DFT code, with the same PAW files. A threshold shift is the vacuum step of a blank, which is the same stack with a layer of HfO₂, less this stack's. The learned potential is poor for open 4f shells, so it melted La in place of Pr, and only the DFT relaxation tells the two apart. There Pr is trivalent, with its 4f electrons held in the core, so their levels are left out of the gap.", "check_against_measurements": "This method missed its check: for six elements, differences between mean shifts were 0.32 V off, where 0.25 was allowed and predicting no change gives 0.44. That supports a large change's direction, and not its size. The other quantities are unchecked. No measured shift was compared for Pr. Measured with Sr alone, in other stacks: the most negative of five caps of unknown dose (Kirsch et al., Applied Physics Letters, 2008), whose shifts were 0.25 to 0.6 V in size (Sivasubramani et al., VLSI Symposium 2007).", "limits": "There is no silicon channel, gate metal or fixed charge, and the layer was put at the interface by hand. The potentials have no explicit long-range electrostatics. PET-MAD's energies favour large dipoles more than r²SCAN's do, so it probably exaggerates differences between layers. The slab's free faces can set its gap. The melt's height is fixed by an assumed volume for each oxide, which the added thickness mostly repeats.", "note": "This is one small glass. Its step scatters from glass to glass by 0.6 to 1.2 V, depending on the layer, so only the mean of many is a prediction. A state's shares are as our DFT code divides it among the atoms, and another division would give other shares.", "caution": "Some of these results are doubtful; see the notes after them.", "zero_of_the_shifts": "The blank only adds HfO₂ to HfO₂, which should shift nothing, yet its vacuum step lies 0.26 ± 0.05 V from that of the stack with no layer, for an unknown cause. So the zero of these shifts is unsure by about that much, and those from the blank were mostly more negative than the measured ones.", "threshold_shift_of_all_cells_V": {"mean": -0.888, "standard_error": 0.077, "cells": 127, "mean_from_the_stack_with_no_layer": -0.621}, "r2SCAN": {"vacuum_step_hafnia_less_silica_eV": -2.113, "slab_gap_eV": 3.297, "highest_filled_state_shares": {"Si": 0.03, "O": 0.96, "Hf": 0.0, "Sr": 0.01, "Pr": 0.0}, "lowest_empty_state_shares": {"Si": 0.01, "O": 0.57, "Hf": 0.26, "Sr": 0.12, "Pr": 0.03}, "threshold_shift_V": 0.334, "largest_force_left_eV_per_angstrom": 0.103, "dopants": {"Pr": {"effective_coordination_number": 4.99, "oxygen_bond_angstrom": 2.375, "share_of_its_oxygens_on_Si": 0.44, "share_of_its_oxygens_on_Hf": 0.44}, "Sr": {"effective_coordination_number": 4.35, "oxygen_bond_angstrom": 2.481, "share_of_its_oxygens_on_Si": 0.38, "share_of_its_oxygens_on_Hf": 0.62}}, "Si_O_Si_bridges": 45, "oxygens_on_one_Si": 7, "O_O_bonds": 0}, "structure_from_the_learned_potentials": {"cell_angstrom": [10.5, 10.5, 29.0], "elements": "Si O O Si O O O O O O O O O O Si O O O O Si O Si O Si O O O Si O O Si O Si Si O O O O O Si O O Si Si Si Si Si O O O O O O Si Si O O O Si Si Si Si O O O O O O Si Si O O O O O Hf O O Hf Hf O O O Hf Hf O Hf O Hf O O Hf O O O O O O O O O O Hf Hf O Hf O Hf Hf Hf O O Hf O O O O O O O O Hf O O O O O O Hf O O Hf O Hf Hf O Hf O Hf Hf Hf O O O Sr O O O Pr Sr O Pr O O Sr O O Sr Sr O Sr", "tags": "01100000110010110111111101010010011001101110101111100110110000110000011012222112121222122211122222122121112111112111221112112121122211112221212211111111111111111", "positions_angstrom": [[5.218, 5.362, 7.832], [9.339, 6.197, 12.24], [8.354, 3.654, 9.298], [4.324, 3.213, 5.943], [1.137, 1.319, 5.759], [6.629, 0.207, 5.961], [0.399, 10.289, 7.913], [4.559, 6.758, 7.273], [2.894, 4.192, 9.802], [1.38, 1.998, 10.152], [2.836, 3.386, 5.301], [2.194, 7.564, 6.489], [0.833, 8.293, 9.81], [7.838, 1.337, 8.079], [1.596, 3.336, 9.218], [8.857, 6.248, 9.717], [4.456, 1.588, 6.072], [9.018, 9.568, 9.427], [6.83, 6.745, 11.378], [0.091, 2.724, 14.053], [5.687, 5.603, 9.338], [4.624, 9.582, 9.181], [4.118, 10.472, 10.369], [5.566, 2.609, 11.556], [0.028, 6.51, 5.34], [10.394, 0.064, 11.557], [10.154, 7.907, 7.494], [8.481, 6.992, 11.133], [5.563, 3.87, 5.067], [4.366, 4.037, 7.366], [1.058, 1.184, 11.544], [4.326, 9.26, 6.12], [7.028, 4.199, 5.769], [9.371, 4.889, 8.953], [8.744, 8.528, 11.544], [3.38, 8.829, 8.485], [7.637, 2.713, 5.977], [5.622, 8.366, 9.696], [4.609, 1.515, 12.253], [1.472, 2.885, 6.038], [4.09, 6.506, 10.959], [7.822, 0.009, 12.502], [8.886, 10.167, 10.996], [0.607, 7.782, 6.171], [3.472, 4.952, 11.133], [0.201, 0.11, 6.292], [7.618, 1.35, 13.362], [4.778, 4.042, 11.676], [0.811, 2.33, 12.668], [10.411, 4.316, 14.138], [4.382, 9.299, 12.729], [1.792, 2.91, 7.629], [9.182, 0.542, 5.98], [5.559, 6.877, 10.343], [7.728, 2.155, 9.463], [9.522, 5.233, 7.39], [6.195, 2.393, 10.085], [8.47, 1.264, 10.555], [10.381, 8.952, 8.726], [7.81, 1.194, 6.477], [5.103, 0.162, 6.513], [3.623, 8.076, 7.06], [0.347, 4.368, 9.43], [8.978, 2.15, 13.841], [5.194, 0.178, 8.121], [0.514, 9.245, 5.456], [6.644, 5.122, 7.064], [0.252, 3.848, 5.564], [9.777, 5.136, 5.803], [3.875, 0.068, 11.954], [2.424, 5.194, 12.292], [8.309, 4.967, 5.081], [6.032, 5.582, 14.579], [5.444, 8.483, 22.108], [5.445, 5.764, 21.924], [1.947, 7.018, 23.506], [1.946, 5.765, 21.924], [3.658, 6.952, 19.207], [8.915, 6.008, 19.773], [5.442, 1.763, 23.497], [7.229, 9.802, 20.214], [3.692, 0.47, 23.862], [3.761, 10.451, 20.145], [7.193, 9.601, 22.394], [0.194, 4.356, 22.412], [1.941, 3.238, 22.115], [6.872, 5.647, 16.319], [7.19, 2.91, 23.931], [8.94, 1.763, 23.5], [8.943, 3.241, 22.119], [0.15, 4.613, 20.356], [5.401, 1.077, 16.219], [5.408, 2.122, 18.241], [7.193, 8.165, 23.928], [1.937, 0.514, 21.911], [8.948, 5.769, 21.93], [8.94, 0.516, 21.911], [1.946, 8.485, 22.108], [8.604, 5.955, 15.467], [0.191, 2.91, 23.933], [5.442, 0.512, 21.91], [3.694, 4.596, 20.269], [3.693, 4.353, 22.404], [1.846, 0.583, 19.732], [8.99, 9.91, 18.103], [5.326, 5.909, 19.814], [3.695, 8.166, 23.926], [2.022, 5.878, 19.82], [7.224, 3.353, 18.504], [0.203, 3.267, 18.842], [6.952, 7.149, 19.777], [4.266, 2.484, 15.624], [5.444, 7.017, 23.507], [6.091, 10.206, 17.933], [0.398, 7.102, 19.758], [0.105, 1.838, 20.246], [7.19, 0.468, 23.867], [3.697, 5.722, 23.879], [6.948, 0.839, 14.789], [2.799, 5.708, 15.877], [6.812, 2.639, 12.669], [3.694, 9.601, 22.39], [7.208, 4.629, 20.249], [1.802, 9.756, 18.278], [7.194, 5.722, 23.884], [4.56, 9.942, 15.702], [8.944, 8.488, 22.116], [0.85, 7.867, 16.721], [8.95, 0.707, 19.821], [5.444, 3.237, 22.112], [0.202, 5.722, 23.887], [1.94, 1.763, 23.498], [7.252, 1.878, 20.012], [5.635, 0.645, 19.682], [7.287, 8.573, 18.368], [7.238, 3.533, 16.496], [0.195, 9.603, 22.392], [0.189, 0.468, 23.867], [8.946, 7.02, 23.512], [0.137, 8.604, 18.4], [7.193, 4.355, 22.409], [0.107, 9.826, 20.242], [3.691, 2.911, 23.928], [0.198, 8.166, 23.926], [3.854, 4.414, 14.193], [6.366, 7.577, 16.88], [5.788, 4.978, 18.103], [0.56, 2.12, 15.441], [0.552, 5.719, 16.066], [9.148, 1.025, 16.18], [8.922, 7.351, 18.212], [8.176, 4.779, 13.539], [1.918, 2.186, 18.538], [9.049, 2.128, 18.243], [1.241, 7.445, 11.803], [1.452, 4.842, 18.195], [2.284, 0.291, 12.111], [6.078, 8.78, 14.132], [3.36, 8.18, 16.928], [9.009, 4.643, 18.332], [3.567, 3.725, 17.551]]}, "structure_after_r2SCAN": {"cell_angstrom": [10.5, 10.5, 29.0], "elements": "Si O O Si O O O O O O O O O O Si O O O O Si O Si O Si O O O Si O O Si O Si Si O O O O O Si O O Si Si Si Si Si O O O O O O Si Si O O O Si Si Si Si O O O O O O Si Si O O O O O Hf O O Hf Hf O O O Hf Hf O Hf O Hf O O Hf O O O O O O O O O O Hf Hf O Hf O Hf Hf Hf O O Hf O O O O O O O O Hf O O O O O O Hf O O Hf O Hf Hf O Hf O Hf Hf Hf O O O Sr O O O Pr Sr O Pr O O Sr O O Sr Sr O Sr", "tags": "01100000110010110111111101010010011001101110101111100110110000110000011012222112121222122211122222122121112111112111221112112121122211112221212211111111111111111", "positions_angstrom": [[5.218, 5.362, 7.832], [9.32, 6.216, 12.224], [8.356, 3.654, 9.296], [4.324, 3.213, 5.943], [1.137, 1.319, 5.759], [6.629, 0.207, 5.961], [0.399, 10.289, 7.913], [4.559, 6.758, 7.273], [2.9, 4.172, 9.782], [1.38, 2.005, 10.174], [2.836, 3.386, 5.301], [2.194, 7.564, 6.489], [0.81, 8.288, 9.825], [7.838, 1.337, 8.079], [1.593, 3.327, 9.216], [8.852, 6.248, 9.711], [4.456, 1.588, 6.072], [9.028, 9.574, 9.429], [6.813, 6.718, 11.383], [0.135, 2.764, 14.076], [5.683, 5.597, 9.338], [4.623, 9.582, 9.178], [4.126, 10.483, 10.365], [5.613, 2.566, 11.571], [0.028, 6.51, 5.34], [10.425, 0.06, 11.578], [10.154, 7.907, 7.494], [8.452, 7.001, 11.118], [5.563, 3.87, 5.067], [4.366, 4.037, 7.366], [1.091, 1.18, 11.564], [4.326, 9.26, 6.12], [7.028, 4.199, 5.769], [9.37, 4.887, 8.949], [8.673, 8.546, 11.53], [3.38, 8.829, 8.485], [7.637, 2.713, 5.977], [5.598, 8.355, 9.718], [4.733, 1.43, 12.299], [1.472, 2.885, 6.038], [4.084, 6.446, 10.974], [7.876, 0.053, 12.534], [8.921, 10.174, 10.993], [0.607, 7.782, 6.171], [3.488, 4.883, 11.127], [0.201, 0.11, 6.292], [7.669, 1.392, 13.387], [4.779, 3.966, 11.673], [0.852, 2.306, 12.716], [10.477, 4.36, 14.128], [4.41, 9.235, 12.695], [1.792, 2.91, 7.629], [9.182, 0.542, 5.98], [5.538, 6.86, 10.351], [7.754, 2.146, 9.46], [9.522, 5.233, 7.39], [6.23, 2.358, 10.102], [8.517, 1.272, 10.555], [10.381, 8.952, 8.726], [7.81, 1.194, 6.477], [5.103, 0.162, 6.513], [3.623, 8.076, 7.06], [0.345, 4.364, 9.438], [9.012, 2.222, 13.866], [5.194, 0.178, 8.121], [0.514, 9.245, 5.456], [6.644, 5.122, 7.064], [0.252, 3.848, 5.564], [9.777, 5.136, 5.803], [3.915, 0.032, 11.954], [2.436, 5.086, 12.289], [8.309, 4.967, 5.081], [6.113, 5.458, 14.576], [5.487, 8.493, 22.136], [5.488, 5.774, 21.951], [1.99, 7.028, 23.533], [1.99, 5.775, 21.951], [3.691, 6.91, 19.19], [8.962, 5.971, 19.808], [5.485, 1.773, 23.525], [7.278, 9.793, 20.235], [3.735, 0.48, 23.889], [3.804, 10.412, 20.175], [7.236, 9.61, 22.422], [0.238, 4.366, 22.439], [1.984, 3.248, 22.143], [6.929, 5.592, 16.315], [7.234, 2.92, 23.959], [8.984, 1.773, 23.527], [8.987, 3.251, 22.146], [0.207, 4.596, 20.385], [5.45, 1.037, 16.238], [5.453, 2.096, 18.273], [7.236, 8.174, 23.955], [1.98, 0.524, 21.938], [8.991, 5.779, 21.958], [8.984, 0.526, 21.938], [1.989, 8.495, 22.135], [8.66, 5.927, 15.495], [0.235, 2.919, 23.96], [5.485, 0.522, 21.937], [3.737, 4.584, 20.301], [3.737, 4.363, 22.432], [1.894, 0.533, 19.75], [9.022, 9.871, 18.098], [5.36, 5.885, 19.824], [3.739, 8.176, 23.954], [2.072, 5.85, 19.835], [7.27, 3.322, 18.534], [0.254, 3.212, 18.899], [6.948, 7.146, 19.802], [4.307, 2.438, 15.657], [5.488, 7.026, 23.534], [6.103, 10.166, 17.96], [0.466, 7.08, 19.77], [0.149, 1.804, 20.296], [7.234, 0.478, 23.894], [3.74, 5.731, 23.906], [7.002, 0.867, 14.81], [2.83, 5.653, 15.846], [6.866, 2.676, 12.683], [3.738, 9.611, 22.418], [7.254, 4.62, 20.271], [1.823, 9.738, 18.265], [7.238, 5.732, 23.912], [4.645, 9.914, 15.663], [8.988, 8.497, 22.144], [0.855, 7.786, 16.742], [8.99, 0.666, 19.839], [5.488, 3.247, 22.14], [0.245, 5.732, 23.915], [1.984, 1.773, 23.526], [7.303, 1.856, 20.033], [5.677, 0.625, 19.703], [7.309, 8.533, 18.38], [7.321, 3.482, 16.533], [0.239, 9.613, 22.42], [0.232, 0.478, 23.895], [8.99, 7.03, 23.54], [0.172, 8.564, 18.408], [7.237, 4.365, 22.437], [0.146, 9.793, 20.256], [3.735, 2.92, 23.955], [0.242, 8.176, 23.954], [3.881, 4.339, 14.183], [6.438, 7.536, 16.873], [5.842, 4.943, 18.121], [0.575, 2.208, 15.499], [0.567, 5.612, 16.144], [9.198, 1.021, 16.195], [8.954, 7.32, 18.288], [8.213, 4.766, 13.535], [1.983, 2.15, 18.597], [9.112, 2.083, 18.279], [1.223, 7.23, 11.748], [1.5, 4.791, 18.218], [2.341, 0.331, 12.14], [6.174, 8.834, 14.052], [3.368, 8.143, 16.845], [9.078, 4.61, 18.373], [3.618, 3.69, 17.567]]}, "notes_on_the_results": {"known_limit": "Where our DFT code holds a lanthanide's 4f shell in the core, it uses pslibrary's PAW files with an added f projector. That projector was set by agreement with VASP, so a repeat in VASP isn't wholly independent. "}, "run_times": ["melt and quench of 2 cells with the learned potential PET-MAD, 64 runs (161 atoms): 2,069 to 5,123 s each on 4 vCPUs (AMD EPYC, Intel Xeon).", "r²SCAN relaxation in our DFT code, 127 runs (161 atoms): 134 to 1,292 s each on 16 vCPUs (AMD EPYC, Intel Xeon).", "HSE06 single point in our DFT code, 4 runs (161 atoms): 418 to 782 s each on 16 vCPUs (AMD EPYC, Intel Xeon)."]}